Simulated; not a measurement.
{"formula": "C18H28N4O8", "space_group": "P-1", "property": "Bader charges", "method": {"name": "r²SCAN+rVV10, with Bader's analysis of the density", "program": "our DFT code", "known_error": "In our tests on over 100 crystals, our DFT code's and VASP's mean charges of an element differed by 0.01 e in the median, and by about 0.3 e at most, in perchlorates, where our DFT code's match a calculation with all the electrons."}, "notes": ["Sites are numbered by element in the order of the structure's list, and are given only where an element's atoms differ by 0.05 e or more.", "A Bader charge is not an oxidation state: in a salt it's usually smaller, and in an alloy it also counts how the atoms share the space.", "Our own script averages the atoms' charges, and gives any maximum of the density on a bond between two like atoms of a non-metal or metalloid to those atoms.", "The remaining notes are on the crystal's structure and ground state.", "The gap in r²SCAN+rVV10 is typically 20 to 30% too narrow, by our tests."], "values": {"mean_charges_e": {"C": 0.59, "H": 0.18, "O": -1.27, "N": -1.36}, "charges_of_unlike_sites_e": {"C1": 1.69, "C2": 0.01, "C3": 1.69, "C4": 0.42, "C5": -0.02, "C6": 0.0, "C7": 1.1, "C8": 0.41, "C9": 0.05, "H1": 0.65, "H2": 0.65, "H3": 0.07, "H4": 0.14, "H5": 0.09, "H6": 0.07, "H7": 0.56, "H8": 0.09, "H9": 0.02, "H10": 0.02, "H11": 0.03, "H12": 0.57, "H13": 0.13, "H14": 0.01, "H15": 0.03}, "mean_basin_volumes_Å3": {"C": 8.0, "H": 5.5, "O": 17.0, "N": 13.8}}, "structure": {"cell": {"a": 5.329, "b": 7.882, "c": 12.554, "alpha": 76.95, "beta": 81.79, "gamma": 85.89}, "sites": [["C", "2i", 0.1525, 0.3231, 0.4085], ["C", "2i", 0.2048, 0.4053, 0.9039], ["C", "2i", 0.2417, 0.9022, 0.882], ["C", "2i", 0.2735, 0.7685, 0.2676], ["C", "2i", 0.3147, 0.8972, 0.7621], ["C", "2i", 0.3702, 0.198, 0.3839], ["C", "2i", 0.3869, 0.3476, 0.8176], ["C", "2i", 0.4208, 0.6863, 0.3452], ["C", "2i", 0.4307, 0.1955, 0.262], ["H", "1a", 0, 0, 0], ["H", "1g", 0, 0.5, 0.5], ["H", "2i", 0.0279, 0.4526, 0.8712], ["H", "2i", 0.0945, 0.8398, 0.2737], ["H", "2i", 0.1684, 0.2977, 0.9751], ["H", "2i", 0.1641, 0.8307, 0.7384], ["H", "2i", 0.2257, 0.4642, 0.6746], ["H", "2i", 0.2816, 0.5111, 0.9312], ["H", "2i", 0.2811, 0.1341, 0.235], ["H", "2i", 0.31, 0.0308, 0.7129], ["H", "2i", 0.3228, 0.0678, 0.4332], ["H", "2i", 0.3408, 0.7919, 0.0894], ["H", "2i", 0.3964, 0.6705, 0.4332], ["H", "2i", 0.4332, 0.3291, 0.2133], ["H", "2i", 0.4634, 0.7666, 0.5852], ["O", "2i", 0.0044, 0.6285, 0.6576], ["O", "2i", 0.0533, 0.0074, 0.9023], ["O", "2i", 0.1448, 0.3745, 0.4994], ["O", "2i", 0.3557, 0.8062, 0.9539], ["N", "2i", 0.3699, 0.3844, 0.7096], ["N", "2i", 0.3976, 0.7469, 0.1674]], "relaxed_in": "r²SCAN+rVV10", "starting_structure": "a measured one from the Crystallography Open Database"}, "ground_state": {"method": "r²SCAN+rVV10", "program": "our DFT code", "energy_above_hull_meV_per_atom": 124, "magnetic_order": "none"}, "notes_on_the_results": {"notes": ["The basins leave out 4% of the cell, where the density is under 0.001 electrons per bohr³.", "The remaining notes are on the crystal's structure and ground state.", "Its volume ends 8% smaller than in the measured structure from which it began. The calculation leaves out thermal and zero-point expansion."]}, "run_times": {"this_property": ["Our DFT code, r²SCAN+rVV10 single point with Bader charges (58 atoms, 84 k-points): 27 s on 16 vCPUs (AMD EPYC)."]}}